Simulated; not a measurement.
{"material": "amorphous Hf₇₉Al₂₁ oxynitride with 7% N", "nominal_atomic_percent": {"Al": 7.42, "Hf": 27.91, "N": 4.53, "O": 60.15}, "how_its_cells_were_made": "The learned potential PET-MAD-S 1.6 cooled 6 melts of about 100 atoms (starting temperature 4300 to 4500 K) at 94 to 99 K/ps, with its pressure corrected to DFT's, to 45% of their starting temperature, and then to 300 K in a few ps. VASP, in r²SCAN+rVV10 without spin, then relaxed each glass's atoms and volume at 0 K. Springs kept the hot anions from pairing. So fast a quench leaves more disorder than a real glass has, and the composition may really crystallise or unmix.", "cell": "Number 5 of 6. One cell's values scatter about the glass's.", "atoms_in_the_cell": {"Al": 7, "Hf": 28, "N": 5, "O": 59}, "structure": {"method": "A learned potential's quench, last relaxed in r²SCAN+rVV10 by our DFT code.", "cubic_cell_side_angstrom": 10.602, "positions_angstrom": {"Al": [[0.69, 7.96, 9.2], [8.96, 5.7, 9.28], [2.5, 2.32, 0.31], [6.79, 3.99, 8.34], [7.46, 9.09, 9.8], [8.8, 0.63, 1.31], [0.63, 3.41, 9.43]], "Hf": [[6.32, 6.74, 7.08], [1.61, 10.1, 1.06], [0.37, 5.9, 7.1], [8.85, 6.06, 4.51], [9.93, 0.33, 9.2], [6.84, 10.52, 3.66], [4.11, 7.67, 10.27], [3.7, 0.39, 5.57], [6.37, 1.77, 0.02], [10.12, 6.96, 1.46], [3.36, 8.08, 7.2], [7.84, 4.35, 1.33], [4.56, 4.93, 1.57], [2.34, 3.04, 5.67], [6.78, 7.45, 1.5], [3.69, 0.54, 8.8], [0.17, 0.49, 4.01], [3.72, 4.86, 8.58], [9.56, 2.98, 6.94], [4.12, 8.67, 2.94], [8.84, 8.88, 6.53], [5.79, 3.48, 5.01], [6.74, 0.64, 7.18], [0.99, 8.15, 4.74], [8.72, 2.63, 3.62], [4.36, 1.65, 2.45], [3.44, 5.87, 4.79], [1.0, 3.97, 2.34]], "N": [[8.79, 0.25, 3.1], [10.1, 7.26, 5.94], [7.99, 0.23, 10.26], [4.65, 6.86, 8.35], [4.51, 10.54, 3.74]], "O": [[10.34, 7.18, 3.42], [4.68, 7.22, 5.75], [1.87, 6.87, 8.43], [2.38, 3.52, 9.32], [10.38, 0.27, 0.65], [10.53, 2.07, 8.51], [10.34, 9.71, 5.38], [4.59, 9.94, 7.12], [0.74, 8.24, 0.33], [6.21, 4.75, 6.6], [3.41, 9.14, 1.14], [9.93, 6.98, 8.66], [7.49, 4.3, 4.1], [0.14, 2.25, 3.08], [2.54, 9.27, 5.68], [5.92, 8.5, 10.46], [7.59, 7.29, 5.56], [6.78, 1.94, 4.03], [6.22, 8.64, 3.01], [4.84, 4.98, 3.66], [3.14, 9.09, 9.07], [8.41, 8.08, 0.39], [10.08, 4.49, 8.64], [9.34, 4.78, 6.04], [2.0, 6.72, 6.03], [5.49, 1.74, 6.16], [3.07, 3.53, 1.66], [3.62, 4.48, 6.4], [0.94, 3.86, 6.76], [0.16, 9.38, 8.36], [8.74, 0.2, 7.54], [1.14, 9.6, 3.02], [1.02, 5.73, 1.47], [3.64, 5.68, 10.48], [7.48, 3.45, 10.03], [8.3, 2.37, 1.56], [2.49, 1.13, 1.86], [4.68, 7.05, 1.74], [7.63, 2.64, 7.48], [4.22, 1.67, 0.02], [1.96, 4.44, 4.17], [5.75, 0.77, 8.92], [5.17, 3.69, 8.93], [7.27, 10.0, 5.59], [8.12, 6.44, 2.54], [6.37, 5.6, 0.75], [1.97, 0.74, 9.94], [9.19, 5.46, 0.36], [7.41, 8.51, 8.08], [2.74, 7.38, 3.64], [6.07, 0.66, 1.73], [1.84, 1.2, 5.0], [5.74, 3.26, 1.61], [3.06, 1.61, 7.23], [4.0, 2.54, 4.32], [9.59, 4.43, 2.85], [9.57, 1.9, 5.33], [7.45, 5.66, 8.5], [0.75, 3.0, 0.52]]}}, "density": {"method": "The volume that VASP's r²SCAN+rVV10 gave after the learned potential's quench.", "known_error": "It was 4% from the measured density (root mean square) in 45 oxide glasses and dense films.", "g_per_cm3": 8.64}, "thermal_conductivity": {"method": "Calculated by the harmonic theory of Allen and Feldman, in r²SCAN+rVV10 without spin, by our plane-wave PAW DFT code. That relaxed the cell's atoms again at its volume, to 0.003 eV/Å, and found its force constants by perturbation theory, at 500 eV and Γ. They were interpolated to 4×4×4 wavevectors, with the long-ranged forces of the Born charges. A mode's diffusivity sums its couplings to the others by the heat flux, and we gave that sum's delta function a Gaussian's standard deviation of 1.2 meV, which is four spacings of the lower half of the modes. The modes have Bose–Einstein statistics, and the structure is frozen at every temperature. Anharmonicity, the long free paths of sound waves, any electrons' heat and a film's interfaces are left out.", "known_error": "It usually reads low, and it failed its check on films. For about 55 bulk oxide glasses at room temperature, it gave a median 0.8 of the measured value, and 0.65 to 1.1 for eight in ten. About a quarter of those were measured as diffusivities, which we multiplied by our own heat capacities. For 19 oxide and nitride films the median was 0.8 too, but that range was 0.5 to 1.6, and it predicted the changes between one laboratory's films no better than assuming none. In–Zn and In–Ga–Zn oxides read 0.45 to 0.75, and no oxide of Hf or Zr could be checked. Other temperatures are nearly unchecked, and the cold values can be much lower still, as Si₃N₄'s was at 100 K.", "cautions": ["Some of these results are doubtful; see the notes after them."], "at_300_k_w_per_m_k": 0.858, "along_x_y_and_z_at_300_k_w_per_m_k": [0.835, 0.88, 0.861], "by_temperature_w_per_m_k": {"100 K": 0.411, "150 K": 0.571, "200 K": 0.696, "250 K": 0.79, "300 K": 0.858, "400 K": 0.946, "500 K": 0.996, "600 K": 1.03}, "notes_on_the_results": {"cautions": ["In this cell, some interpolated modes away from Γ are imaginary, and are left out."]}}, "dielectric_response": {"method": "Perturbation theory in r²SCAN+rVV10 by our DFT code, on a shifted 2×2×2 mesh, with the ions' part from the harmonic modes at Γ. One soft mode can dominate that part in a cell.", "known_error": "These weren't themselves checked against measurements. In 356 oxide cells both constants were a median 2% above those of a method in VASP, whose static constant erred by about 25% against measured oxides. That one was 1.6 to 1.8 times too high for five of nine films with much La or Zr, and only 0.4 to 0.6 of the four highest measured constants, those of Nb₂O₅, SrTa₂O₆, LaLuO₃ and a bismuth borate.", "electronic_dielectric_constant": 4.36, "static_dielectric_constant": 19.1, "mean_born_charges_e": {"Al": 2.96, "Hf": 4.92, "N": -3.02, "O": -2.43}}, "run_times": ["r²SCAN+rVV10 relaxation, perturbation theory with a field and Allen–Feldman sums in our DFT code (99 atoms): 731 s on 16 vCPUs (AMD EPYC)."]}